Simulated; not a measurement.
{"formula": "C13H21ClO4", "space_group": "P-1", "property": "effective masses", "method": {"name": "r²SCAN+rVV10 without spin–orbit coupling or phonons, as the bare bands' conductivity masses, averaged over each edge's carriers at 300 K", "program": "The DFT code and BoltzTraP2 26.3.1"}, "notes": ["A carrier's mass is the harmonic mean over directions.", "The distance to the next band is the least at one k-point, among the states within 0.1 eV of the edge.", "A density-of-states mass gives the effective density of states at 300 K, and can lie under the conductivity mass where a band isn't parabolic.", "Values are capped at 50 mₑ. A heavier mass is only rough, and the interpolation's noise can make it far too light.", "Coordinates of k are in the reciprocal axes of the conventional cell.", "The remaining notes are on the crystal's structure and ground state.", "In a crystal of molecules, the gap in r²SCAN+rVV10 was typically 35 to 45% narrower than by G₀W₀ in our tests."], "structure": {"cell": {"a": 8.529, "b": 8.445, "c": 9.786, "alpha": 101.96, "beta": 102.9, "gamma": 97.78}, "sites": [["C", "2i", 0.0112, 0.4968, 0.3079], ["C", "2i", 0.0577, 0.3812, 0.1911], ["C", "2i", 0.1189, 0.987, 0.7116], ["C", "2i", 0.1883, 0.335, 0.6846], ["C", "2i", 0.2837, 0.0708, 0.7007], ["C", "2i", 0.3184, 0.3015, 0.9304], ["C", "2i", 0.3188, 0.2617, 0.771], ["C", "2i", 0.375, 0.7391, 0.1834], ["C", "2i", 0.3918, 0.8092, 0.7322], ["C", "2i", 0.4134, 0.9242, 0.2438], ["C", "2i", 0.419, 0.7266, 0.5908], ["C", "2i", 0.4259, -0.0031, 0.7784], ["C", "2i", 0.4845, 0.3399, 0.7519], ["H", "2i", 0.0218, 0.0505, 0.6704], ["H", "2i", 0.0492, 0.7104, 0.8759], ["H", "2i", 0.0482, 0.5683, 0.6266], ["H", "2i", 0.088, 0.8603, 0.6458], ["H", "2i", 0.1156, 0.5878, 0.3803], ["H", "2i", 0.1086, 0.4474, 0.1214], ["H", "2i", 0.1193, 0.9843, 0.8226], ["H", "2i", 0.1493, 0.317, 0.2403], ["H", "2i", 0.2027, 0.2472, 0.9466], ["H", "2i", 0.2314, 0.1231, 0.5131], ["H", "2i", 0.2627, 0.6886, 0.2081], ["H", "2i", 0.3353, 0.4347, 0.9698], ["H", "2i", 0.3506, 0.7127, 0.0656], ["H", "2i", 0.367, 0.7855, 0.5066], ["H", "2i", 0.3676, 0.5952, 0.563], ["H", "2i", 0.417, 0.2595, 0.9962], ["H", "2i", 0.4131, 0.9576, 0.3574], ["H", "2i", 0.4307, 0.0269, 0.8935], ["H", "2i", 0.449, 0.2563, 0.399], ["H", "2i", 0.4738, 0.3269, 0.637], ["H", "2i", 0.4901, 0.5281, 0.1973], ["O", "2i", 0.1034, 0.415, 0.7635], ["O", "2i", 0.1651, 0.3216, 0.5542], ["O", "2i", 0.2867, 0.0421, 0.5521], ["O", "2i", 0.3445, 0.7298, 0.8108], ["Cl", "2i", 0.2465, 0.0109, 0.153]], "relaxed_in": "r²SCAN+rVV10", "starting_structure": "a measured one from the Crystallography Open Database"}, "values": {"electron_mass_mₑ": 11, "electron_masses_by_direction_mₑ": {"at 9° from b": 4.9, "at 16° from a": 16, "at 2° from the normal to the ab plane": "over 50"}, "electron_density_of_states_mass_mₑ": 8.3, "effective_density_of_conduction_states_at_300_K_per_cm3": 6e+20, "conduction_bottom_at": "zone-boundary point k = (0.5, 0.5, −0.5)", "distance_to_the_next_conduction_band_eV": 0.0, "hole_mass_mₑ": 15, "hole_masses_by_direction_mₑ": {"at 2° from b": 7.6, "at 14° from c": 15, "at 2° from the normal to the bc plane": "over 50"}, "hole_density_of_states_mass_mₑ": 10, "effective_density_of_valence_states_at_300_K_per_cm3": 8e+20, "valence_top_at": "zone-boundary point k = (0.5, 0.5, −0.5)", "distance_to_the_next_valence_band_eV": 0.0}, "ground_state": {"method": "r²SCAN+rVV10", "program": "dft", "energy_above_hull_meV_per_atom": 139, "magnetic_order": "none"}, "notes_on_the_results": {"notes": ["Electrons, whose edge lies at the zone-boundary point k = (0.5, 0.5, −0.5): 4.93 mₑ at 9° from b, 16.4 at 16° from a and 170 at 2° from the normal to the ab plane, with a harmonic mean of 11.1. Their density-of-states mass, with all bands and valleys, is 8.33 mₑ. At the edge's own wavevector, the next band lies 0.10 eV higher. Among the states within 0.1 eV of the edge, that vertical distance falls to zero.", "Holes, whose edge lies at the zone-boundary point k = (0.5, 0.5, −0.5): 7.57 mₑ at 2° from b, 15.2 at 14° from c and 300 at 2° from the normal to the bc plane, with a harmonic mean of 14.9. Their density-of-states mass, with all bands and valleys, is 10.1 mₑ. At the edge's own wavevector, the next band lies 0.06 eV lower. Among the states within 0.1 eV of the edge, that vertical distance falls to zero.", "The remaining notes are on the crystal's structure and ground state.", "Its volume ends 7% smaller than in the measured structure from which it began. The calculation leaves out thermal and zero-point expansion."], "on_the_method": {"known_error": "We have no test on crystals of molecules or on bands as narrow as its electrons' and holes', whose masses depend strongly on the functional, and whose real carriers often hop as small polarons."}}, "run_times": {"this_property": ["r²SCAN+rVV10 single point with band energies, 4 runs (78 atoms, 18 k-points): from 35 s (bands at 51 k-points) to 80 s (bands at 320 k-points) on 16 vCPUs (Intel Xeon), summing to 4.2 min.", "BoltzTraP2, band interpolation and Boltzmann transport (78 atoms, 4 bands, 274 irreducible k-points): 3 s on 4 vCPUs (AMD EPYC).", "Together these used 67 vCPU-minutes."]}}